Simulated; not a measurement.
{"formula": "BaYCo2O5", "space_group": "P1", "property": "phonon spectrum", "method": {"name": "harmonic phonons by finite displacements in r²SCAN+U", "program": "The DFT code for the forces and phonopy 4.13 for the interpolation, with our own scripts for the force constants and sums", "known_error": "In our tests of r²SCAN on magnetic insulators, mostly with a U, the highest optical frequency at Γ, without any longitudinal shift, was typically 1% from the measured one and at worst 35% (17 crystals), and the entropy, which lacks the spins' part, up to 22% too low (4)."}, "notes": ["The force constants are from frozen waves at 8 distinct wavevectors, on a superlattice that is at least 15 Å across.", "The LO–TO splitting is from Born charges and ε∞ found by perturbation theory with PBEsol+U, on the crystal as relaxed in PBEsol+U, with a U of 3.32 eV on Co, so the longitudinal modes and the highest frequency are less sure than the rest.", "The optical frequencies at Γ are without the shift of the longitudinal modes.", "The sums over the modes are given whether or not the crystal survives to each temperature, and leave out anharmonicity, thermal expansion and the spins' part.", "The forces are those of its calculated ferrimagnetic order at 0 K.", "An instability between the calculated wavevectors could be missed, as could a weak one to a uniform strain.", "The Debye temperature is that of a Debye spectrum with the same mean frequency, and can lie far from the usual one, which rests on the sound waves.", "The dispersion's lines are in the reciprocal axes of the conventional cell, and run from Γ up to the wave that doubles the primitive cell. A point with * is interpolated, which is least sure for the lowest branches, and can make a real mode imaginary. At ζ = 0 the longitudinal modes have their shift for that direction. Only the lowest and the highest modes are listed, and … stands for the rest.", "Wavevectors q are in the reciprocal axes of the conventional cell.", "The remaining notes are on the crystal's structure and ground state.", "In our tests on oxides, the gap in r²SCAN with a U missed measured ones by 0.5 eV on average, and was about as often too wide as too narrow.", "r²SCAN+U can choose the wrong magnetic order, or give one to a crystal that really has none.", "With a U, an order of the d orbitals can distort a crystal far more than it really does."], "caution": "Some of these results are doubtful; see the notes after them.", "structure": {"cell": {"a": 7.525, "b": 7.714, "c": 7.892, "alpha": 90.01, "beta": 90.01, "gamma": 90}, "sites": [["Ba", "1a", 0, 0, 0], ["Ba", "1a", 0.002, 0.5045, 0.9972], ["Ba", "1a", 0.0092, 0.0002, 0.5148], ["Ba", "1a", 0.012, 0.5031, 0.5152], ["Y", "1a", 0.5133, 0.0016, 0.5003], ["Y", "1a", 0.5134, 0.5016, 0.5007], ["Y", "1a", 0.5133, 0.5037, 0.0088], ["Y", "1a", 0.5137, 0.002, 0.0113], ["Co", "1a", 0.2588, 0.2522, 0.2541], ["Co", "1a", 0.26, 0.752, 0.2547], ["Co", "1a", 0.2772, 0.2517, 0.7568], ["Co", "1a", 0.2788, 0.7541, 0.7571], ["Co", "1a", 0.739, 0.2514, 0.7566], ["Co", "1a", 0.7471, 0.7498, 0.2582], ["Co", "1a", 0.7478, 0.752, 0.7532], ["Co", "1a", 0.7571, 0.2526, 0.2628], ["O", "1a", 0.0185, 0.7521, 0.7557], ["O", "1a", 0.0204, 0.2529, 0.252], ["O", "1a", 0.0197, 0.2526, 0.7532], ["O", "1a", 0.0216, 0.7535, 0.2539], ["O", "1a", 0.3248, 0.2521, 0.4961], ["O", "1a", 0.3265, 0.252, 0.0132], ["O", "1a", 0.3274, 0.0016, 0.2554], ["O", "1a", 0.3265, 0.5026, 0.2549], ["O", "1a", 0.3277, 0.7516, 0.5014], ["O", "1a", 0.3306, 0.4883, 0.7547], ["O", "1a", 0.3311, 0.7523, 0.0091], ["O", "1a", 0.3317, 0.0156, 0.7545], ["O", "1a", 0.6934, 0.4973, 0.2528], ["O", "1a", 0.6954, 0.0079, 0.2527], ["O", "1a", 0.6994, 0.0116, 0.7528], ["O", "1a", 0.6993, 0.4936, 0.752], ["O", "1a", 0.7011, 0.7525, 0.5052], ["O", "1a", 0.7051, 0.2527, 0.9902], ["O", "1a", 0.7058, 0.2522, 0.5151], ["O", "1a", 0.7062, 0.7527, 0.0035]], "relaxed_in": "r²SCAN+U (U = 2.3 eV on Co)", "starting_structure": "a measured one from the Crystallography Open Database"}, "values": {"has_imaginary_modes": false, "highest_frequency_cm-1": 701, "optical_frequencies_at_gamma_cm-1": [65, 68, 69, 84, 87, 89, 91, 93, 99, 103, 104, 106, 108, 116, 119, 130, 132, 133, 136, 136, 140, 141, 148, 159, 163, 167, 171, 175, 180, 181, 182, 182, 186, 189, 204, 207, 209, 213, 214, 216, 218, 226, 227, 230, 233, 235, 237, 237, 242, 245, 247, 252, 262, 266, 275, 276, 284, 285, 293, 299, 303, 306, 309, 311, 316, 318, 327, 336, 337, 341, 345, 347, 354, 362, 367, 371, 372, 377, 384, 397, 409, 410, 428, 449, 450, 460, 461, 481, 489, 491, 507, 513, 514, 531, 539, 544, 550, 554, 560, 574, 586, 617, 634, 667, 692], "highest_longitudinal_frequency_at_gamma_cm-1": 697, "frequencies_at_zone_boundary_cm-1": {"q = (0, 0, 1/2)": [53, 55, 68, 68, 74, 76, 88, 94, 97, 101, 103, 105, 108, 109, 110, 114, 126, 128, 129, 135, 136, 140, 143, 148, 150, 152, 156, 159, 161, 163, 175, 179, 183, 185, 186, 198, 202, 204, 212, 214, 215, 218, 221, 223, 226, 226, 231, 232, 233, 234, 237, 241, 244, 249, 254, 257, 265, 269, 270, 278, 282, 287, 289, 293, 299, 300, 302, 319, 326, 330, 338, 342, 347, 355, 361, 362, 366, 369, 376, 387, 394, 396, 412, 416, 418, 428, 432, 442, 449, 452, 487, 488, 491, 496, 498, 509, 542, 548, 564, 569, 572, 576, 591, 607, 621, 632, 667, 693], "q = (1/2, 0, 0)": [54, 55, 63, 63, 71, 72, 81, 85, 87, 89, 93, 95, 96, 100, 103, 115, 123, 129, 130, 131, 134, 136, 139, 141, 142, 145, 153, 160, 166, 170, 172, 174, 178, 178, 180, 183, 187, 189, 191, 194, 195, 203, 205, 210, 217, 227, 233, 236, 240, 241, 246, 255, 258, 263, 266, 272, 276, 280, 282, 290, 291, 299, 302, 306, 309, 314, 317, 325, 332, 337, 338, 340, 346, 349, 355, 359, 362, 368, 369, 375, 382, 394, 413, 415, 437, 442, 447, 450, 455, 460, 487, 491, 494, 506, 506, 513, 526, 539, 542, 549, 552, 556, 572, 595, 619, 628, 674, 701], "q = (0, 1/2, 0)": [54, 55, 68, 69, 76, 77, 86, 96, 97, 100, 101, 102, 108, 110, 111, 112, 130, 132, 134, 135, 136, 139, 145, 146, 148, 150, 157, 159, 163, 165, 176, 178, 186, 189, 193, 197, 201, 208, 210, 216, 219, 220, 224, 224, 226, 227, 227, 232, 235, 235, 239, 243, 248, 250, 251, 258, 263, 271, 272, 276, 278, 282, 288, 290, 292, 296, 302, 305, 327, 332, 333, 335, 347, 352, 355, 360, 368, 373, 375, 386, 388, 400, 406, 421, 425, 429, 433, 442, 450, 462, 470, 474, 494, 499, 500, 508, 521, 538, 541, 543, 570, 605, 610, 620, 628, 639, 668, 692], "q = (0, 1/2, 1/2)": [59, 62, 65, 66, 67, 68, 70, 76, 98, 100, 104, 104, 106, 108, 111, 113, 117, 118, 120, 122, 148, 152, 155, 155, 157, 159, 163, 167, 168, 170, 171, 177, 188, 191, 197, 201, 202, 204, 207, 209, 210, 213, 216, 217, 221, 226, 229, 230, 236, 238, 240, 245, 247, 249, 250, 254, 258, 268, 271, 278, 280, 283, 285, 288, 294, 303, 307, 311, 314, 316, 319, 328, 338, 342, 348, 358, 389, 391, 394, 403, 406, 406, 408, 410, 415, 419, 428, 440, 447, 457, 472, 480, 482, 490, 494, 500, 502, 506, 554, 561, 579, 617, 622, 624, 632, 643, 668, 693], "q = (1/2, 1/2, 1/2)": [62, 66, 70, 72, 75, 77, 78, 80, 92, 98, 100, 104, 105, 107, 108, 110, 119, 121, 121, 125, 132, 138, 140, 146, 159, 165, 168, 170, 171, 173, 175, 176, 178, 183, 184, 186, 196, 202, 207, 209, 210, 214, 217, 218, 220, 221, 224, 225, 226, 230, 237, 238, 251, 256, 258, 263, 264, 266, 269, 273, 274, 280, 294, 301, 308, 311, 315, 328, 330, 333, 334, 340, 341, 342, 348, 354, 360, 364, 383, 389, 400, 414, 418, 420, 423, 427, 434, 438, 442, 458, 468, 474, 477, 487, 491, 500, 505, 512, 563, 570, 575, 603, 606, 612, 619, 649, 676, 700], "q = (1/2, 0, 1/2)": [67, 69, 72, 74, 76, 76, 78, 83, 86, 89, 104, 105, 108, 109, 123, 126, 127, 130, 130, 131, 134, 138, 140, 146, 156, 156, 162, 165, 169, 171, 174, 175, 178, 180, 185, 189, 189, 190, 193, 196, 197, 204, 209, 214, 218, 223, 226, 230, 231, 239, 242, 244, 255, 258, 262, 265, 267, 276, 282, 283, 286, 290, 297, 301, 306, 324, 325, 328, 330, 331, 335, 341, 347, 351, 354, 356, 358, 369, 374, 381, 386, 396, 418, 423, 426, 428, 430, 441, 453, 458, 480, 485, 493, 494, 495, 513, 538, 543, 549, 557, 569, 576, 580, 607, 618, 628, 674, 701], "q = (1/2, 1/2, 0)": [69, 70, 72, 73, 77, 79, 80, 82, 86, 89, 101, 103, 109, 109, 124, 125, 128, 130, 132, 133, 136, 136, 140, 142, 158, 159, 164, 167, 171, 174, 175, 176, 178, 182, 184, 186, 187, 190, 196, 198, 202, 204, 207, 222, 222, 223, 227, 229, 231, 238, 241, 248, 252, 256, 262, 265, 266, 268, 275, 282, 284, 288, 294, 297, 315, 320, 322, 324, 326, 331, 332, 341, 343, 346, 350, 359, 362, 368, 370, 378, 379, 401, 419, 420, 422, 434, 435, 442, 447, 462, 465, 470, 492, 500, 505, 509, 522, 537, 550, 553, 556, 579, 604, 610, 615, 647, 675, 699]}, "dispersion_cm-1": {"(ζ, 0, 0)": {"ζ = 0": [0, 0, 0, 65, 68, 69, 84, 87, 89, 91, 93, 99, 103, 106, 108, 115, 119, "…", 588, 618, 634, 670, 697], "ζ = 1/4*": [30, 30, 60, 68, 70, 75, 81, 83, 87, 87, 91, 95, 100, 101, 106, "…", 591, 619, 630, 672, 699], "ζ = 1/2": [54, 55, 63, 63, 71, 72, 81, 85, 87, 89, 93, 95, 96, 100, 103, "…", 595, 619, 628, 674, 701]}, "(0, ζ, 0)": {"ζ = 0": [0, 0, 0, 65, 68, 69, 84, 87, 89, 92, 93, 99, 103, 104, 106, 108, 116, "…", 614, 617, 635, 667, 692], "ζ = 1/4*": [29, 46, 64, 66, 68, 70, 87, 91, 93, 98, 100, 102, 103, 105, 109, "…", 618, 622, 636, 667, 692], "ζ = 1/2": [54, 55, 68, 69, 76, 77, 86, 96, 97, 100, 101, 102, 108, 110, 111, "…", 620, 628, 639, 668, 692]}, "(0, 0, ζ)": {"ζ = 0": [0, 0, 0, 65, 68, 69, 84, 87, 89, 91, 94, 99, 103, 104, 106, 109, 116, "…", 589, 617, 634, 667, 692], "ζ = 1/4*": [29, 45, 62, 66, 67, 69, 85, 92, 94, 97, 100, 103, 104, 107, 109, "…", 599, 618, 633, 667, 693], "ζ = 1/2": [53, 55, 68, 68, 74, 76, 88, 94, 97, 101, 103, 105, 108, 109, 110, "…", 607, 621, 632, 667, 693]}}, "density_of_states": {"bin_width_cm-1": 40, "percent_of_modes": [0, 5, 10, 9, 11, 11, 9, 7, 8, 5, 5, 4, 5, 3, 3, 3, 1, 1]}, "mean_frequency_cm-1": 288, "mean_frequency_by_element_cm-1": {"Ba": 101, "Y": 165, "Co": 236, "O": 372}, "debye_temperature_of_the_mean_frequency_K": 553, "widest_gap_cm-1": 18, "branch_groups": [{"branches": 106, "range_cm-1": [0, 649], "kinetic_energy_percent": {"O": 55, "Co": 22, "Ba": 11, "Y": 11}}, {"branches": 1, "range_cm-1": [667, 676], "kinetic_energy_percent": {"O": 90}}, {"branches": 1, "range_cm-1": [692, 701], "kinetic_energy_percent": {"O": 90}}], "zero_point_energy_meV_per_atom": 53.6, "vibrational_free_energy_meV_per_atom": {"50 K": 53, "100 K": 51, "200 K": 40, "298 K": 20, "600 K": -80, "1000 K": -270}, "vibrational_entropy_J_per_K_mol_atoms": {"50 K": 1.7, "100 K": 6.2, "200 K": 15.7, "298 K": 23.4, "600 K": 39.1, "1000 K": 51.4}, "isochoric_heat_capacity_J_per_K_mol_atoms": {"50 K": 3.7, "100 K": 9.9, "200 K": 17.4, "298 K": 20.7, "600 K": 23.7, "1000 K": 24.5}, "isochoric_specific_heat_at_298_K_J_per_g_K": 0.44, "mean_on_site_force_constant_N_per_m": {"Ba": 100, "Y": 168, "Co": 238, "O": 150}, "rms_displacement_along_one_axis_at_298_K_Å": {"Ba": 0.088, "Y": 0.072, "Co": 0.07, "O": 0.088}, "rms_displacement_along_one_axis_at_0_K_Å": {"Ba": 0.037, "Y": 0.037, "Co": 0.039, "O": 0.059}, "rms_displacement_by_axis_at_298_K_Å": {"Ba": {"a": 0.1, "b": 0.081, "c": 0.082}, "Y": {"a": 0.074, "b": 0.07, "c": 0.071}, "Co": {"a": 0.072, "b": 0.068, "c": 0.069}, "O": {"a": 0.096, "b": 0.084, "c": 0.084}}}, "ground_state": {"method": "r²SCAN+U", "program": "dft", "energy_above_hull_meV_per_atom": 31, "magnetic_order": "ferrimagnetic"}, "notes_on_the_results": {"notes": ["The zone's boundary is listed only where a wave doubles the cell. The softest mode there has 55% of its kinetic energy on Ba, 18% on Y, 17% on Co and 10% on O, and moves the atoms mostly along a. Ba moves furthest.", "Its d or f orbitals are ordered, and how its modes split depends on which of their states the search found.", "The remaining notes are on the crystal's structure and ground state.", "The crystal's structure is within 0.1 Å of space group Pm.", "The crystal's relaxation began in space group Pmma with 18 atoms in the primitive cell, and didn't keep that symmetry.", "Against the structure on which the magnetic orders were first compared, the lowest one's relaxation strains the crystal by up to 1.2% and shifts atoms by up to 0.15 Å."]}, "run_times": {"this_property": ["r²SCAN+U single point, 982 runs (spin-polarised): from 4.9 min (36 atoms, 128 k-points) to 29 min (72 atoms, 64 k-points) on 16 vCPUs, summing to 233 h.", "PBEsol+U single point, 3 runs (36 atoms, spin-polarised): from 40 s (3×3×3 k-mesh) to 4.8 min (128 k-points) on 16 vCPUs (AMD EPYC), summing to 6.7 min.", "PBEsol+U search for the lowest filling of the orbitals (36 atoms, 8 k-points, spin-polarised, light settings): 7.6 min on 4 vCPUs (AMD EPYC).", "PBEsol+U relaxation, 2 runs (36 atoms, spin-polarised): 3.4 min (90 k-points, 2 steps) and 13 min (48 k-points, 15 steps) on 16 vCPUs (AMD EPYC).", "PBEsol+U single point with band energies, 2 runs (36 atoms, 90 k-points, spin-polarised): 2.2 min (bands at 45 k-points) and 5.0 min (bands at 175 k-points) on 16 vCPUs (AMD EPYC).", "PBEsol+U DFPT permittivity and Born charges with their ground state (36 atoms, 90 k-points, 144-point k-mesh for the field's response in a reduced basis, spin-polarised): 51 min on 32 vCPUs (Intel Xeon).", "phonopy, phonon spectrum and thermal properties from given force constants (36 atoms): 43 s on 4 vCPUs (Intel Xeon).", "phonopy, phonon density of states from given force constants (36 atoms): 11 s on 4 vCPUs (Intel Xeon).", "phonopy, phonon dispersion from given force constants (36 atoms): 2 s on 4 vCPUs (Intel Xeon).", "Together these used 3765 vCPU-hours."]}}